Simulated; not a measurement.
{"formula": "LiEuGdS3", "space_group": "C2/m", "property": "altermagnetism and spin splitting", "method": {"name": "r²SCAN", "program": "dft", "known_error": "Its classing of a given order agreed with a second analysis for all 137 antiferromagnets in our tests, so it is as sure as the calculated order and structure."}, "notes": ["In the calculated order, spins are parallel out to 3.94 Å, and opposed in all of the Gd–Gd pairs at 4.05 Å and in none of the Eu–Gd pairs at 4.06 Å. The real crystal's pattern can be another.", "The remaining notes are on the crystal's structure and ground state.", "r²SCAN can make the volume of a compound of divalent Eu 5% too small.", "r²SCAN can choose the wrong magnetic order in a metal."], "caution": "The crystal's structure or ground state is in some doubt; see the notes after the results.", "values": {"is_altermagnet": false, "largest_spin_moment_within_a_sphere_μB": 6.97}, "structure": {"cell": {"a": 16.961, "b": 3.942, "c": 8.215, "beta": 104.27}, "sites": [["Li", "4i", -0.0014, 0, 0.6982], ["Eu", "4i", 0.3663, 0, 0.9338], ["Gd", "4i", 0.3337, 0, 0.4076], ["S", "2a", 0, 0, 0], ["S", "2d", 0, 0.5, 0.5], ["S", "4i", 0.166, 0, 0.3529], ["S", "4i", 0.176, 0, 0.8265]], "relaxed_in": "r²SCAN", "starting_structure": "a calculated one from the Open Quantum Materials Database"}, "ground_state": {"method": "r²SCAN", "program": "dft", "energy_above_hull_meV_per_atom": 0, "magnetic_order": "antiferromagnetic", "kind_of_order_is_decided_in_this_method": false}, "notes_on_the_results": {"notes": ["It isn't an altermagnet, since a translation takes one spin's atoms to the other's, which makes the two spins' bands the same at every k-point. None of the orders that were searched is one.", "The remaining notes are on the crystal's structure and ground state.", "The magnetic order is undecided, since the lowest states are too close to rank with confidence.", "r²SCAN puts europium's filled 4f states too high, which often closes a gap. In that functional the crystal's electrons nearly fill whole bands, so the real one may well be a semiconductor."]}}